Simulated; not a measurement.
{"formula": "CuBeGaSe3", "space_group": "Cm", "property": "point defect", "of": {"defect": "Cu vacancy"}, "method": {"name": "HSE06 supercell at one k-point, with the atoms held where r²SCAN left them after a search in PBEsol, and corrected for its size", "program": "VASP 6.6.1, with our DFT code for the band gap and the permittivities, and pydefect 0.10.1 for the correction"}, "notes": ["Charges from +1 to −1 were calculated, in a supercell of 54 atoms whose images lie 11.5 Å apart. There, at one mean-value k-point, away from Γ, VASP relaxed six defect structures with PBEsol, and then, with r²SCAN, the best at each charge that the defect held. A relaxation stops, often at its first step in the second functional, once it is predicted to gain under 4 meV more in the first or 8 meV in the second, and that gain is counted. One that runs out of steps may have up to 50 meV left. The size correction (after Kumagai and Oba) uses a static permittivity of 9.7 to 10.3 by axis.", "The remaining notes are on the crystal's structure and ground state.", "r²SCAN puts Cu's and Ag's filled d levels too high, so such a compound's gap is typically 0.6 to 1.1 eV too narrow, and can close."], "caution": "Some of these results are doubtful; see the notes after them.", "structure": {"cell": {"a": 12.736, "b": 3.841, "c": 5.482, "beta": 115.42}, "sites": [["Cu", "2a", 0, 0, 0], ["Be", "2a", 0.3395, 0, 0.3417], ["Ga", "2a", 0.6694, 0, 0.6829], ["Se", "2a", 0.1771, 0, 0.4139], ["Se", "2a", 0.4933, 0, 0.7338], ["Se", "2a", 0.8373, 0, 0.1153]], "relaxed_in": "r²SCAN", "starting_structure": "a calculated one, made by putting other elements into a structure from the Materials Project or the Crystallography Open Database and relaxing it with the learned potential PET-OMat"}, "values": {"host_band_gap_eV": 1.79, "stable_charges": [0, -1], "further_charges_may_be_stable": true, "transition_levels": [{"charges": "0/-1", "above_valence_band_eV": null, "below_conduction_band_eV": null}]}, "ground_state": {"method": "r²SCAN", "program": "our DFT code", "energy_above_hull_meV_per_atom": 27, "magnetic_order": "none"}, "notes_on_the_results": {"notes": ["VASP then ran HSE06 on two of the defect's structures and on the perfect cell, with the atoms held. Those are the states that were stable in r²SCAN or might become so, and the hybrid hasn't tested any other charge. The valence-band top is the perfect cell's highest level, moved by r²SCAN's step from its k-point to the true top, and the gap of 1.8 eV is HSE06's by our DFT code.", "As the Fermi level rises through the gap, the defect's charge goes from 0 to −1. (0/−1) isn't settled: at a charge of 0, the search for a trapped hole found only one that has at most a quarter of its orbital on any one atom, and whose depth this method can't give. It isn't known whether the defect can turn positive.", "Counting from the valence-band top, the study from r²SCAN's energies, in the same gap, has (0/−1) not settled.", "At a charge of −1, its 4 nearest Se (at first 2.39 to 2.42 Å away) move about 0.05 Å inwards.", "In HSE06 some of the charge is in a band at a charge of 0, so that state is left out.", "These further numbers aren't settled. A state at a charge of 0 isn't counted, since some of the charge is in a band. If it is counted, then by HSE06's own states, at 0 and −1, (0/−1) lies 0.06 eV above the valence-band top. The energy of a hole in a wide orbital depends on the cell. At its one k-point, the perfect crystal's highest filled level lies 0.23 eV below the valence-band top, and the hole gains up to 0.12 eV by exchange with itself."], "on_the_method": {"known_error": "This sort of defect wasn't checked systematically, but donors' levels deeper than 0.1 eV were 0.3 eV from measured ones on average, and anion vacancies' 0.5 eV."}}, "run_times": {"this_property": ["Our DFT code, r²SCAN single point (6 atoms, 72 k-points): 5 s on 4 vCPUs (AMD EPYC 9R45).", "Our DFT code, HSE06 single point with band energies (6 atoms, 135 k-points, bands at 4 k-points): 91 s on 16 vCPUs (AMD EPYC).", "Our DFT code, r²SCAN single point with band energies (6 atoms, 144 k-points, bands at 4 k-points): 9 s on 4 vCPUs (AMD EPYC).", "Our DFT code, r²SCAN DFPT Γ-point phonons, permittivity and Born charges with their ground state (6 atoms, 192 k-points, 1,296-point k-mesh for the density and further k-points of its own for the field's response): 2.0 min on 16 vCPUs (AMD EPYC).", "pydefect, finite-size charge corrections, 9 runs: 2 to 3 s each on 4 vCPUs (AMD EPYC), summing to 20 s.", "Its runs, timed or not, include those on the perfect crystal, and the semilocal search for the defect's structures."]}}